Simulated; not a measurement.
{"formula": "LiSr2ReO6", "space_group": "Fm-3m", "property": "Bader charges", "method": {"name": "r²SCAN, with Bader's analysis of the density", "program": "our DFT code", "known_error": "In our tests on over 100 crystals, our DFT code's and VASP's mean charges of an element differed by 0.01 e in the median, and by about 0.3 e at most, in perchlorates, where our DFT code's match a calculation with all the electrons."}, "notes": ["A Bader charge is not an oxidation state: in a salt it's usually smaller, and in an alloy it also counts how the atoms share the space.", "Our own script averages the atoms' charges, and gives any maximum of the density on a bond between two like atoms of a non-metal or metalloid to those atoms.", "The values leave out spin–orbit coupling.", "The remaining notes are on the crystal's structure and ground state.", "A real form can lie above another if it is made at high pressure or temperature. DFT can also misrank two forms, as r²SCAN puts rutile above anatase, and hcp Co above bcc.", "The gap in r²SCAN is typically 20 to 30% too narrow, by our tests."], "caution": "The crystal's structure or ground state is in some doubt; see the notes after the results.", "values": {"mean_charges_e": {"Li": 0.91, "Sr": 1.66, "Re": 3.09, "O": -1.22}, "mean_basin_volumes_Å3": {"Li": 2.8, "Sr": 15.9, "Re": 8.2, "O": 13.0}}, "structure": {"cell": {"a": 7.848}, "sites": [["Li", "4a", 0, 0, 0], ["Sr", "8c", 0.25, 0.25, 0.25], ["Re", "4b", 0.5, 0.5, 0.5], ["O", "24e", 0.2618, 0, 0]], "relaxed_in": "r²SCAN", "starting_structure": "a calculated one from the Materials Project"}, "ground_state": {"method": "r²SCAN", "program": "our DFT code", "energy_above_hull_meV_per_atom": 7, "magnetic_order": "none"}, "notes_on_the_results": {"notes": ["The remaining notes are on the crystal's structure and ground state.", "The crystal lies 7 meV per atom above another structure of this formula, one from the Materials Project in space group I4/m."]}, "run_times": {"this_property": ["Our DFT code, r²SCAN single point with Bader charges (10 atoms, 7×7×7 k-mesh): 5 s on 4 vCPUs (AMD EPYC)."]}}